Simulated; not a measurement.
{"formula": "MgZnSe2", "space_group": "Pmn2_1", "property": "dielectric response", "method": {"name": "r²SCAN perturbation theory for the field, and r²SCAN+rVV10 finite displacements for the vibrations, at 0 K", "program": "dft", "known_error": "In our tests against measurements, in r²SCAN, electronic permittivities of main-group and closed-shell compounds were typically 4% too high (65 crystals), and static ones under 20 were 4% off (85, mostly measured at room temperature)."}, "notes": ["The indices and the reflectance, at normal incidence, hold well below the gap and above the vibrations, and the polarisability is by Clausius and Mossotti's relation. A single permittivity is a mean over directions, and the single index and the reflectance follow from the mean electronic permittivity. The principal indices are listed lowest first, and the birefringence is their spread.", "Tensors have x along a and y in the plane of a and b, and a Born tensor is that of the atom at its site's listed position, with a row for each direction of the field. An element's sites are numbered in the structure's order.", "The listed frequencies are harmonic, at Γ and transverse, with each degenerate set given once. Stability away from Γ wasn't calculated.", "The static permittivity is for a cell that keeps its shape, so it leaves out any part from a piezoelectric strain.", "The remaining notes are on the crystal's structure and ground state.", "The gap in r²SCAN+rVV10 is typically 20 to 30% too narrow, by our tests."], "values": {"static_permittivity": 7.9, "electronic_permittivity": 5.19, "ionic_permittivity": 2.71, "refractive_index": 2.28, "principal_refractive_indices": [2.266, 2.275, 2.295], "birefringence": 0.029, "reflectance_below_the_gap": 0.152, "electronic_polarisability_Å3_per_formula_unit": 13.5, "static_permittivity_tensor": [[8.05, 0, 0], [0, 7.81, 0], [0, 0, 7.85]], "electronic_permittivity_tensor": [[5.27, 0, 0], [0, 5.14, 0], [0, 0, 5.18]], "born_charges_e": [{"site": "Mg", "mean": 1.93, "tensor": [[1.82, 0, 0], [0, 2.01, -0.14], [0, 0.16, 1.95]]}, {"site": "Zn", "mean": 2.01, "tensor": [[2.13, 0, 0], [0, 1.93, 0.1], [0, -0.16, 1.97]]}, {"site": "Se1", "mean": -1.97, "tensor": [[-2.13, 0, 0], [0, -1.8, 0.09], [0, -0.01, -1.96]]}, {"site": "Se2", "mean": -1.97, "tensor": [[-1.82, 0, 0], [0, -2.14, -0.11], [0, -0.02, -1.96]]}], "infrared_active_frequencies_cm-1": [61, 74, 93, 95, 146, 146, 185, 195, 204, 210, 212, 212, 280, 286, 289, 297, 313], "permittivity_that_each_adds": [0.01, 0.0, 0.05, 0.01, 0.01, 0.01, 0.02, 0.53, 0.38, 0.02, 0.05, 0.44, 0.07, 0.38, 0.42, 0.3, 0.01], "other_optical_frequencies_cm-1": [61, 73, 200, 284], "highest_polar_longitudinal_frequency_cm-1": 331}, "structure": {"cell": {"a": 4.08, "b": 8.203, "c": 5.783}, "sites": [["Mg", "2a", 0, 0.1315, 0], ["Zn", "2a", 0, 0.6188, 0.004], ["Se", "2a", 0, 0.3832, 0.264], ["Se", "2a", 0, 0.8679, 0.2374]], "relaxed_in": "r²SCAN+rVV10", "starting_structure": "a calculated one from the Alexandria database"}, "ground_state": {"method": "r²SCAN+rVV10", "program": "dft", "energy_above_hull_meV_per_atom": 25, "magnetic_order": "none"}, "notes_on_the_results": {"notes": ["Of the 2.71 that the ions add to the mean permittivity, 0.53 comes from the vibration at 195 cm⁻¹ (kinetic energy 51% Zn and 49% Se), 0.44 from that at 212 cm⁻¹ (54% Se and 45% Zn) and 0.42 from that at 289 cm⁻¹ (81% Mg and 18% Se). The polar vibrations' mean frequency, weighted by what each adds and taken over inverse squares, is 231 cm⁻¹. That leaves out those under 185 cm⁻¹, which together add only 0.09.", "The lowest optical vibration's kinetic energy is 64% Se, 22% Zn and 14% Mg, and the highest one's 90% Mg."]}, "run_times": {"this_property": ["r²SCAN+rVV10 finite-difference Γ-point phonons with their ground state (8 atoms, 80 k-points): 2.3 min on 16 vCPUs (Intel Xeon).", "r²SCAN DFPT permittivity and Born charges with their ground state (8 atoms, 80 k-points, 350-point k-mesh for the density and further k-points of its own for the field's response): 69 s on 16 vCPUs (Intel Xeon).", "Together these used 55 vCPU-minutes."]}}